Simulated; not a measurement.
{"formula": "Nb6Ni16Ge7", "space_group": "Fm-3m", "property": "orbital make-up of the electronic states", "method": {"name": "r²SCAN, with Löwdin's projections of the states", "program": "our DFT code", "known_error": "In our tests on 61 crystals, our DFT code and VASP agreed within 0.05 eV on a centre and 1 point on a share nine times in ten, but another choice of orbitals often changes a share by 10 to 60% of itself, and typically moves a centre by 0.1 eV, or by 0.3 for an early metal's d and 0.7 for a metal's p."}, "notes": ["Our DFT code projects the states on free atoms' orbitals, made orthogonal by Löwdin's method, and our own script averages over energy, so counts and shares are approximate.", "A shell's centre is the mean energy of the middle 80% of its filled states, over all its element's atoms, and its marks are the means around their 10% and 90% points. Its count includes its share of the bonds, so a formally empty shell has one too.", "Energies are from the Fermi level, and states are counted down to −12 eV, or −17 for Nb 4d, Ge 4s and Ge 4p. A shell may have gaps between its marks, so its centre is a mean and needn't be a level. Weight in a distant band can pull a mark far out, and the centre too.", "Densities of states are of both spins, and are converged to about 5%, except beside narrow peaks and in dips. Those at the Fermi level are averaged over about 0.1 eV, so beside a steep edge they take in its tail.", "The rest of the states lies in shells that aren't named, such as most elements' outer s, or in no orbital, as between the atoms. Most metals' empty p shells aren't projected on, so their neighbours' counts and shares take in part of that weight."], "values": {"filled_shells": {"Nb 4d": {"electrons_per_atom": 4.3, "centre_eV": -2.72, "lower_mark_eV": -6.0, "upper_mark_eV": -0.5}, "Ni 3d": {"electrons_per_atom": 8.9, "centre_eV": -2.35, "lower_mark_eV": -4.1, "upper_mark_eV": -0.9}, "Ge 4s": {"electrons_per_atom": 1.3, "centre_eV": -10.4, "lower_mark_eV": -11.6, "upper_mark_eV": -6.1}, "Ge 4p": {"electrons_per_atom": 3.2, "centre_eV": -4.72, "lower_mark_eV": -6.8, "upper_mark_eV": -1.5}}, "states_at_the_fermi_level_per_eV_per_atom": 0.64, "mean_states_per_eV_per_atom_in_ranges_from_the_fermi_level": {"−1.5 to 0 eV": 0.97, "−0.3 to 0 eV": 0.63, "0 to 0.3 eV": 0.74, "0 to 1.5 eV": 0.64}, "shares_at_the_fermi_level_percent": {"Ni 3d": 55, "Nb 4d": 33, "Ge 4p": 7, "Ge 4s": 1, "the rest": 4}, "states_at_the_fermi_level_per_eV_per_atom_of_its_element": {"Nb 4d": 1.01, "Ni 3d": 0.64, "Ge 4s": 0.019, "Ge 4p": 0.18}}, "structure": {"cell": {"a": 11.356}, "sites": [["Nb", "24e", 0.2967, 0, 0], ["Ni", "32f", 0.1172, 0.1172, 0.1172], ["Ni", "32f", 0.3324, 0.3324, 0.3324], ["Ge", "4a", 0, 0, 0], ["Ge", "24d", 0, 0.25, 0.25]], "relaxed_in": "r²SCAN", "starting_structure": "a calculated one from the Materials Project"}, "ground_state": {"method": "r²SCAN", "program": "our DFT code", "energy_above_hull_meV_per_atom": 3, "magnetic_order": "none"}, "notes_on_the_results": {"notes": ["Within 1.5 eV of the Fermi level the density of states, per eV and atom and averaged over about 0.1 eV, is highest (1.70) at the lower end of that range. Within 1.5 eV of the Fermi level it is lowest (0.44) at +1.05 eV."]}, "run_times": {"this_property": ["Our DFT code, r²SCAN single point with density of states (29 atoms, 6×6×6 k-mesh, 10×10×10 k-mesh for the density of states): 48 s on 16 vCPUs (AMD EPYC)."]}}